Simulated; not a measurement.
{"formula": "Cs2WO4", "space_group": "Pnma", "property": "elastic stiffness", "method": {"name": "r²SCAN, from the stresses under strains of about 1% with the atoms relaxed, at 0 K", "program": "dft", "known_error": "In our tests of r²SCAN on semiconductors and insulators without moments, the bulk modulus was typically 6% from the measured one (167 crystals), and the shear modulus 4%, mostly too high (57)."}, "notes": ["The constants are the independent ones, in Voigt's notation, with x along a and y in the plane of a and b.", "The first three moduli are a polycrystal's, as Hill's means of Reuss's and Voigt's bounds, and they give the sound speeds and the Debye temperature. The hydrostatic bulk modulus is a single crystal's, in the limit of zero pressure. The minimum conductivity is Cahill's estimate of what vibrations alone would carry in the same solid fully disordered, at high temperature, and isn't the crystal's.", "An elastically stable crystal can still have unstable vibrations.", "The values leave out spin–orbit coupling.", "The remaining notes are on the crystal's structure and ground state.", "In a wide-gap oxide of Ti, V, Nb, Ta, Mo or W, the gap in r²SCAN is typically 0 to 15% below the measured edge of absorption, by our tests."], "caution": "Some of these results are doubtful; see the notes after them.", "values": {"bulk_modulus_GPa": 21.5, "shear_modulus_GPa": 6.1, "young_modulus_GPa": 16.6, "poisson_ratio": 0.37, "elastically_stable": true, "elastic_constants_GPa": {"C11": 43.4, "C12": 12.8, "C13": 14.6, "C22": 29.2, "C23": 16.4, "C33": 35.0, "C44": 1.1, "C55": 11.4, "C66": 8.3}, "density_g_per_cm3": 5.19, "hydrostatic_bulk_modulus_GPa": 21.3, "bulk_modulus_bounds_GPa": [21.3, 21.7], "shear_modulus_bounds_GPa": [3.7, 8.4], "universal_anisotropy_index": 6.4, "bulk_over_shear_modulus": 3.55, "young_moduli_along_x_y_z_GPa": [35.7, 20.6, 24.3], "linear_compressibilities_along_x_y_z_per_TPa": [12.2, 21.3, 13.5], "longitudinal_sound_speed_km_per_s": 2.39, "transverse_sound_speed_km_per_s": 1.08, "mean_sound_speed_km_per_s": 1.22, "debye_temperature_K": 127, "minimum_lattice_thermal_conductivity_W_per_m_K": 0.31}, "structure": {"cell": {"a": 8.555, "b": 6.575, "c": 11.686}, "sites": [["Cs", "4c", 0.0084, 0.25, 0.208], ["Cs", "4c", 0.3298, 0.25, 0.9163], ["W", "4c", 0.2767, 0.25, 0.5784], ["O", "4c", 0.2056, 0.25, 0.4348], ["O", "4c", 0.4845, 0.25, 0.5792], ["O", "8d", 0.2056, 0.0281, 0.6489]], "relaxed_in": "r²SCAN", "starting_structure": "a calculated one from the Materials Project"}, "ground_state": {"method": "r²SCAN", "program": "dft", "energy_above_hull_meV_per_atom": 0, "magnetic_order": "none"}, "notes_on_the_results": {"notes": ["The crystal is so anisotropic that its polycrystal's shear modulus, and what follows from that, is only a rough guide.", "Its softest strain costs so little that a small error could make it unstable, so the shear modulus, and all that follows from that, is rough."]}, "run_times": {"this_property": ["r²SCAN relaxation in a fixed cell for the elastic constants, 7 runs (28 atoms, 36 k-points): from 54 s to 3.8 min (both of those: 5 steps) on 4 vCPUs, summing to 13 min."]}}